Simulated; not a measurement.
{"formula": "Sr2Pt2Zn3", "space_group": "C2/m", "property": "electric field gradients and quadrupole couplings", "method": {"name": "r²SCAN", "program": "dft", "known_error": "These runs use's own PAW data, which differ from the ground state's."}, "notes": ["The gradients are for atoms at rest. Vzz is the tensor's principal value of largest size. A coupling is the size of eQVzz/h, for the isotope's tabulated quadrupole moment Q (Stone, IAEA, INDC(NDS)-0833, 2021). A site's number counts its element's sites in the structure's order.", "Spin–orbit coupling is left out, which can move the gradients at and beside Pt. In our tests it moved some heavy elements' by next to nothing, and Bi's in Bi₂Se₃ by over half.", "We haven't compared a gradient at Pt with measurement, so the known error doesn't cover it."], "caution": "Some of these results are doubtful; see the notes after them.", "structure": {"cell": {"a": 11.006, "b": 4.135, "c": 7.491, "beta": 117.19}, "sites": [["Sr", "4i", 0.3624, 0, 0.2336], ["Pt", "4i", 0.3685, 0, 0.7966], ["Zn", "2a", 0, 0, 0], ["Zn", "4i", 0.1607, 0, 0.434]], "relaxed_in": "r²SCAN", "starting_structure": "a calculated one from the Alexandria database"}, "values": {"sites": {"Sr": {"Vzz_1e21_V_per_m2": -8.19, "asymmetry": 0.39, "isotope": "87Sr", "quadrupole_coupling_size_MHz": 60.4, "highest_NQR_line_MHz": 9.94}, "Pt": {"Vzz_1e21_V_per_m2": 25.7, "asymmetry": 0.67, "Vzz_axis": "at 82° to its shortest bond (to Zn)"}, "Zn1": {"Vzz_1e21_V_per_m2": 9.36, "asymmetry": 0.37, "isotope": "67Zn", "quadrupole_coupling_size_MHz": 27.6, "highest_NQR_line_MHz": 8.07}, "Zn2": {"Vzz_1e21_V_per_m2": 7.22, "asymmetry": 0.53, "isotope": "67Zn", "quadrupole_coupling_size_MHz": 21.3, "highest_NQR_line_MHz": 6.09}}}, "ground_state": {"method": "r²SCAN", "program": "dft", "energy_above_hull_meV_per_atom": 17, "magnetic_order": "none"}, "notes_on_the_results": {"notes": ["By Löwdin's projections in the DFT code, Pt's d orbitals hold 9.29 electrons, and dxy + dx²−y² − (dxz + dyz)/2 − dz² is −0.02, with z along the axis of Vzz. These counts move charge from anions to cations, so they compare only between sites with like neighbours, and to about 0.03 electron. A positive imbalance makes Vzz more positive, but uneven p orbitals, which aren't counted, often outweigh it.", "The gradient at Pt is what is left of large parts that cancel.", "At Sr, Zn1 and Zn2, a coarser mesh of k-points may change the gradient by up to a quarter, or by 0.04 × 10²¹ V/m² where it is small."]}, "run_times": {"this_property": ["r²SCAN single point with electric field gradients (7 atoms, 2,673 k-points): 40 s on 16 vCPUs (Intel Xeon).", "r²SCAN single point with electric field gradients on a coarser k-mesh as a check (7 atoms, 1,323 k-points): 1.9 min on 4 vCPUs (Intel Xeon).", "r²SCAN single point (7 atoms, 672 k-points): 14 s on 16 vCPUs (AMD EPYC).", "Together these used 22 vCPU-minutes."]}}